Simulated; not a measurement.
{"formula": "LaSb3O9", "space_group": "Cmcm", "property": "point defect", "of": {"defect": "interstitial La"}, "method": {"name": "HSE06 supercell at one k-point, with the atoms held where r²SCAN left them after a search in PBEsol, and corrected for its size", "program": "VASP 6.6.1, with our DFT code for the band gap and the permittivities, and pydefect 0.10.1 for the correction", "known_error": "This sort of defect wasn't checked systematically, but donors' levels deeper than 0.1 eV were 0.3 eV from measured ones on average, and anion vacancies' 0.5 eV."}, "notes": ["Charges from +3 to +1 were calculated, in a supercell of 104 atoms whose images lie 11.0 Å apart. There, at one mean-value k-point, away from Γ, VASP relaxed six defect structures with PBEsol, and then, with r²SCAN, the best at each charge that the defect held. A relaxation stops, often at its first step in the second functional, once it is predicted to gain under 4 meV more in the first or 8 meV in the second, and that gain is counted. One that runs out of steps may have up to 50 meV left. The size correction (after Kumagai and Oba) uses a static permittivity of 12.7 to 19.9 by axis.", "Where La has a partly filled d or f shell, its levels are less sure, since its structures and spins come from semilocal functionals, and a hybrid too can misplace such a shell.", "Only its likeliest places were calculated, so a lower one may have been missed. Only the nearest neighbours are listed, so longer bonds may be left out.", "The remaining notes are on the crystal's structure and ground state.", "The gap in r²SCAN is typically 20 to 30% too narrow, by our tests."], "caution": "Some of these results are doubtful; see the notes after them.", "structure": {"cell": {"a": 6.556, "b": 8.894, "c": 11.816}, "sites": [["La", "4c", 0, 0.2552, 0.25], ["Sb", "4a", 0, 0, 0], ["Sb", "8f", 0, 0.3783, 0.5917], ["O", "4c", 0, 0.5607, 0.25], ["O", "8f", 0, 0.1638, 0.6151], ["O", "8f", 0, 0.3961, 0.074], ["O", "16h", 0.196, 0.112, 0.0984]], "relaxed_in": "r²SCAN", "starting_structure": "a measured one from the Crystallography Open Database"}, "values": {"host_band_gap_eV": 3.51, "stable_charges": null, "transition_levels": [{"charges": "+3/+2", "above_valence_band_eV": null, "below_conduction_band_eV": null}, {"charges": "+2/+1", "above_valence_band_eV": null, "below_conduction_band_eV": null}, {"charges": "+1/0", "above_valence_band_eV": null, "below_conduction_band_eV": null}]}, "ground_state": {"method": "r²SCAN", "program": "our DFT code", "energy_above_hull_meV_per_atom": 0, "magnetic_order": "none"}, "notes_on_the_results": {"notes": ["VASP then ran HSE06 on two of the defect's structures and on the perfect cell, with the atoms held. Those are the states that were stable in r²SCAN or might become so, with any other spin that lay lowest in PBEsol but that neither of the two could hold, and the hybrid hasn't tested any other charge. The valence-band top is the perfect cell's highest level, moved by r²SCAN's step from its k-point to the true top, and the gap of 3.5 eV is HSE06's by our DFT code. These values leave out spin–orbit coupling, which hardly changes the ground state's gap.", "As the Fermi level rises through the gap, the defect's charge seems to go from +3 to +2, then +1, then 0. (+3/+2) isn't settled: at a charge of +2, the search for a trapped electron found only one that has at most a quarter of its orbital on any one atom, and whose depth this method can't give. (+2/+1) isn't settled: at a charge of +2, the search for a trapped electron found only one that has at most a quarter of its orbital on any one atom, and whose depth this method can't give. (+1/0) isn't settled: at a charge of +1, a further electron may well be held like the one before it, but this method can't show by how much. It isn't known whether the defect can turn negative.", "Counting from the valence-band top, the study from r²SCAN's energies, in the same gap, has (+3/+2) not settled; (+2/+1) not settled; (+1/0) not settled. Not all of that study's levels are settled.", "At a charge of +3, it has 7 O at 2.35 to 2.70 Å, and one La atom has moved 1.7 Å away from it.", "In HSE06 some of the charge is in a band at a charge of +2, so that state is left out.", "These further numbers aren't settled. A state at a charge of +2 isn't counted, since some of the charge is in a band. If it is counted, then by HSE06's own states, at +3 and +2, (+3/+2) lies 0.04 eV below the conduction-band bottom. The energy of an electron in a wide orbital depends on the cell. At its one k-point, the perfect crystal's lowest empty level lies 0.38 eV above the conduction-band bottom, and the electron gains up to 0.09 eV by exchange with itself.", "HSE06 often makes so wide a gap too narrow, by a few tenths of an eV or, in the widest, by over 2 eV, so levels may lie further from one edge or both than is given, and one just inside the true gap may be missed.", "The remaining notes are on the crystal's structure and ground state.", "The crystal's relaxation began in space group P2_1/m with 26 atoms in the primitive cell, and ended within 0.03 Å of the higher symmetry of space group Cmcm."]}, "run_times": {"this_property": ["Our DFT code, r²SCAN single point (26 atoms, 24 k-points): 29 s on 4 vCPUs (Intel Xeon).", "Our DFT code, r²SCAN single point (26 atoms, 120 k-points): 14 s on 16 vCPUs (AMD EPYC).", "Our DFT code, HSE06 single point (26 atoms, 24 k-points): 1.8 min on 16 vCPUs (AMD EPYC).", "Our DFT code, r²SCAN single point with band energies (26 atoms, 72 k-points, bands at 4 k-points): 9 s on 16 vCPUs (AMD EPYC).", "Our DFT code, r²SCAN DFPT Γ-point phonons, permittivity and Born charges with their ground state (26 atoms, 48 k-points, further k-points of its own for the field's response): 2.1 min on 16 vCPUs (AMD EPYC).", "pydefect, finite-size charge corrections, 16 runs: 2 to 6 s each on 4 vCPUs, summing to 41 s.", "Its runs, timed or not, include those on the perfect crystal, and the semilocal search for the defect's structures."]}}